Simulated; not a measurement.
{"formula": "CaC18", "space_group": "P-62m", "property": "electric field gradients and quadrupole couplings", "method": {"name": "r²SCAN+rVV10", "program": "dft", "known_error": "In our tests on 74 crystals, 83 quadrupole couplings of various elements lay typically 10% from the measured ones, and within 25% four times in five, though small ones can be far off."}, "notes": ["The gradients are for atoms at rest. Vzz is the tensor's principal value of largest size. A coupling is the size of eQVzz/h, for the isotope's tabulated quadrupole moment Q (Stone, IAEA, INDC(NDS)-0833, 2021). A site's number counts its element's sites in the structure's order."], "values": {"sites": {"Ca": {"Vzz_1e21_V_per_m2": -3.57, "asymmetry": 0.0, "Vzz_axis": "along c", "isotope": "43Ca", "quadrupole_coupling_size_MHz": 3.52, "highest_NQR_line_MHz": 0.755}, "C1": {"Vzz_1e21_V_per_m2": 2.25, "asymmetry": 0.0}, "C2": {"Vzz_1e21_V_per_m2": 2.26, "asymmetry": 0.0}, "C3": {"Vzz_1e21_V_per_m2": 2.48, "asymmetry": 0.0}, "C4": {"Vzz_1e21_V_per_m2": 1.63, "asymmetry": 0.01}, "C5": {"Vzz_1e21_V_per_m2": 1.58, "asymmetry": 0.01}}}, "structure": {"cell": {"a": 4.275, "c": 11.142}, "sites": [["Ca", "1a", 0, 0, 0], ["C", "1b", 0, 0, 0.5], ["C", "2d", "1/3", "2/3", 0.5], ["C", "3g", 0.3333, 0, 0.5], ["C", "6i", 0.3331, 0, 0.2032], ["C", "6i", 0.6669, 0, 0.2032]], "relaxed_in": "r²SCAN+rVV10", "starting_structure": "a guess, made by putting other elements into another crystal's structure, and relaxing or resizing it with learned potentials"}, "ground_state": {"method": "r²SCAN+rVV10", "program": "dft", "energy_above_hull_meV_per_atom": 20, "magnetic_order": "none"}, "notes_on_the_results": {"notes": ["At C1, C2, C3, C4 and C5, a coarser mesh of k-points may change the gradient by up to a quarter, or by 0.04 × 10²¹ V/m² where it is small."]}, "run_times": {"this_property": ["r²SCAN+rVV10 single point with electric field gradients, 2 runs (19 atoms): 8 s (720 k-points) and 10 s (1,350 k-points) on 16 vCPUs (AMD EPYC)."]}}